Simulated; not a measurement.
{"material": "amorphous Hf₄₂Zr₃₉Al₁₉ oxide", "family": "amorphous high-κ oxides", "design": {"base": "Hf", "second": "Al", "second_percent": 19, "third": "Zr", "third_percent": 39, "fourth": null, "fourth_percent": 0, "nitrogen": 0}, "nominal_atomic_percent": {"Al": 6.54, "Hf": 14.46, "O": 65.58, "Zr": 13.43}, "method": "One cell of this glass, which learned potentials quenched from the melt and DFT then relaxed. One cell's values scatter about the glass's. Springs kept the hot anions from pairing. So fast a quench leaves more disorder than a real glass has, and the composition may really crystallise or unmix. VASP then calculated the cells in r²SCAN+rVV10 at one k-point, without spin. A cell counts as relaxed if no force is over 0.15 eV/Å. A learned potential proposes how the ions follow a strain or a field, and directions in which it slides are pinned. That can leave one cell's modulus a fifth too high. The moduli are Voigt's averages, an upper bound. Neighbours are counted within 1.32 times the cation's usual distance to its three nearest anions, and their means are over the cations. The mean bond length averages each kind of bond's median. The formation energy is from the elements' crystals and molecules, whose runs had their own cutoff and k-meshes, with no correction. The electrons' responses are plain r²SCAN's. The spectrum is of independent electrons on a finer mesh, with the empty bands raised by HSE06's shift. Tauc's line is fitted where α is 30,000 to 200,000 per cm, and no gap is given where it ends well below the cells' lowest transitions. The index is at 633 nm, from ε∞ in a finite field, with that spectrum's dispersion.", "check_against_measurements": {"summary": "Against measurements on dense films and bulk glasses of oxides and oxynitrides, this method's mean error, and its root-mean-square error in a change, were: density 1% low and 5% (45 cases); Young's modulus 18% low and 21% (29 cases); index 1% high and 3% (34 cases); dielectric constant κ 3% low and 37% (76 cases); Tauc gap 13% low and 23% (31 cases, and 1 with no value). Over amorphous materials of all sorts, they were 1% high and 2% for 50 bond lengths, and 1% high and 13% for 53 coordination numbers. No formation energy or thermal conductivity was compared.", "properties": {"density": {"bar": "met", "least_change_taken_as_resolved": "12%"}, "Young's modulus": {"bar": "missed, with an error in a change of 21% (23% among films), against a bar of 11% and 64% for predicting no change", "least_change_taken_as_resolved": "26%"}, "refractive index": {"bar": "missed, with an error in a change of 4.1% among films, against a bar of 3.5% and 19% for predicting no change", "least_change_taken_as_resolved": "7%"}, "dielectric constant κ": {"bar": "missed, with an error in a change of 37% (45% among films), against a bar of 15% and 90% for predicting no change", "least_change_taken_as_resolved": "57%"}, "Tauc gap": {"bar": "missed, with an error in a change of 23%, against a bar of 9% and 39% for predicting no change", "least_change_taken_as_resolved": "26%"}, "mean bond length": {"bar": "missed, with an error in a change of 2.7% among films, against a bar of 2% and 22% for predicting no change", "least_change_taken_as_resolved": "4%"}, "mean coordination number": {"bar": "missed, with an error in a change of 13% (15% among films), against a bar of 10% and 69% for predicting no change", "least_change_taken_as_resolved": "17%"}}}, "known_limit": "In the comparison with measurements, five of nine films with much La or Zr had a calculated κ of 1.6 to 1.8 times the measured one, though two of LaLuO₃ had a third too little. So a rise in κ that comes from adding either may not be real.", "atoms_in_the_cell": {"Al": 6, "Hf": 14, "O": 63, "Zr": 13}, "density_g_per_cm3": 6.922, "mean_coordination": 5.97, "mean_bond_length_angstrom": 2.059, "formation_energy_ev_per_atom": -3.607, "static_dielectric_constant": 20.828, "refractive_index": 2.075, "tauc_gap_ev": 5.416, "electronic_dielectric_constant": 4.177, "hse06_gap_between_levels_at_gamma_ev": 5.385, "failures": ["It gave no elastic constants. They came out unstable, which this method's noise can cause."], "structure_from_the_learned_potential": {"cubic_cell_side_angstrom": 10.553, "positions_angstrom": {"Al": [[4.427, 7.612, 2.518], [2.171, 4.371, 3.548], [0.737, 9.77, 4.741], [8.362, 4.086, 3.952], [8.669, 6.92, 2.721], [5.81, 7.95, 5.021]], "Hf": [[9.385, 1.881, 9.732], [5.332, 10.268, 7.398], [10.552, 2.62, 5.926], [3.022, 1.938, 5.639], [3.248, 7.724, 10.119], [5.379, 2.23, 3.348], [5.354, 6.488, 7.742], [1.234, 7.994, 2.217], [6.571, 9.686, 2.737], [4.162, 4.543, 0.863], [3.119, 0.141, 2.139], [8.764, 8.738, 8.172], [7.351, 4.14, 1.12], [5.887, 1.197, 0.174]], "O": [[6.685, 3.954, 3.234], [0.324, 7.969, 4.3], [3.653, 1.173, 3.877], [4.759, 8.348, 6.494], [1.551, 5.535, 4.698], [1.635, 9.869, 3.204], [5.142, 0.557, 2.067], [8.848, 1.648, 6.557], [5.969, 1.122, 8.718], [6.487, 6.567, 6.032], [7.205, 8.953, 4.621], [1.2, 4.278, 2.089], [5.746, 4.364, 7.416], [2.106, 9.146, 5.806], [9.099, 3.923, 2.149], [5.948, 5.023, 10.462], [1.839, 1.602, 1.589], [3.508, 0.626, 7.146], [8.803, 5.123, 10.36], [7.598, 2.41, 0.056], [9.653, 1.135, 1.175], [3.745, 0.855, 10.546], [4.701, 3.091, 5.159], [7.168, 10.418, 0.841], [2.025, 3.276, 6.895], [2.942, 3.782, 10.012], [5.852, 8.263, 1.522], [5.208, 7.986, 9.308], [3.213, 8.804, 1.356], [10.25, 9.5, 7.103], [9.06, 10.498, 9.356], [7.451, 3.858, 5.554], [1.561, 2.853, 4.286], [5.243, 6.588, 3.896], [9.591, 2.824, 4.211], [4.275, 6.481, 1.069], [8.43, 8.655, 2.394], [2.812, 7.191, 3.272], [5.458, 2.925, 1.297], [7.422, 6.14, 1.778], [3.89, 5.752, 6.211], [9.311, 6.995, 7.179], [1.461, 6.791, 6.819], [6.122, 1.018, 6.16], [7.284, 9.517, 7.199], [3.515, 6.105, 8.8], [0.24, 3.085, 0.084], [7.014, 1.024, 3.728], [0.84, 1.249, 8.783], [3.795, 4.149, 2.85], [8.443, 8.095, 10.12], [8.469, 3.283, 8.392], [7.212, 6.453, 8.602], [0.518, 9.214, 0.822], [9.735, 10.532, 4.382], [10.211, 6.676, 1.935], [1.708, 6.692, 0.483], [0.444, 5.319, 8.983], [1.18, 0.901, 5.848], [10.145, 4.536, 6.554], [4.826, 8.99, 3.728], [2.431, 9.024, 8.907], [8.817, 5.848, 4.165]], "Zr": [[5.636, 4.959, 5.098], [2.082, 5.14, 7.734], [8.076, 0.143, 5.355], [8.967, 5.279, 8.329], [6.678, 7.061, 0.078], [6.892, 2.744, 7.153], [10.355, 6.388, 5.504], [2.814, 7.307, 5.299], [1.542, 10.139, 7.572], [0.22, 5.247, 0.551], [9.192, 9.684, 0.771], [2.122, 1.991, 10.163], [0.078, 2.496, 2.366]]}}, "structure_relaxed_by_dft": {"cubic_cell_side_angstrom": 10.521, "positions_angstrom": {"Al": [[4.407, 7.625, 2.517], [2.171, 4.354, 3.542], [0.702, 9.743, 4.697], [8.337, 4.079, 3.949], [8.659, 6.92, 2.737], [5.81, 7.92, 5.011]], "Hf": [[9.352, 1.862, 9.67], [5.281, 10.196, 7.401], [0.003, 2.604, 5.915], [3.018, 1.917, 5.622], [3.235, 7.717, 10.093], [5.384, 2.213, 3.351], [5.36, 6.432, 7.747], [1.224, 7.972, 2.205], [6.572, 9.677, 2.734], [4.132, 4.545, 0.874], [3.107, 0.159, 2.12], [8.694, 8.65, 8.163], [7.323, 4.144, 1.11], [5.879, 1.214, 0.17]], "O": [[6.668, 3.945, 3.222], [0.242, 7.963, 4.236], [3.641, 1.183, 3.85], [4.706, 8.284, 6.456], [1.569, 5.538, 4.672], [1.627, 9.853, 3.185], [5.14, 0.576, 2.053], [8.812, 1.634, 6.55], [5.954, 1.112, 8.68], [6.472, 6.53, 6.016], [7.225, 8.881, 4.601], [1.23, 4.252, 2.065], [5.781, 4.356, 7.462], [2.058, 9.089, 5.77], [9.079, 3.92, 2.127], [5.916, 5.055, 10.423], [1.827, 1.608, 1.556], [3.471, 0.589, 7.117], [8.749, 5.118, 10.319], [7.57, 2.411, 0.059], [9.612, 1.141, 1.155], [3.735, 0.876, 10.496], [4.728, 3.039, 5.2], [7.155, 10.392, 0.828], [2.023, 3.24, 6.894], [2.917, 3.801, 9.964], [5.829, 8.258, 1.523], [5.196, 7.994, 9.28], [3.223, 8.789, 1.355], [10.126, 9.475, 7.009], [9.027, 10.438, 9.301], [7.424, 3.845, 5.541], [1.566, 2.848, 4.294], [5.185, 6.585, 3.903], [9.57, 2.836, 4.201], [4.239, 6.47, 1.1], [8.422, 8.646, 2.386], [2.797, 7.224, 3.283], [5.429, 2.945, 1.291], [7.406, 6.138, 1.794], [3.891, 5.674, 6.233], [9.33, 6.96, 7.159], [1.493, 6.754, 6.806], [6.098, 0.943, 6.138], [7.217, 9.43, 7.193], [3.522, 6.098, 8.8], [0.231, 3.071, 0.053], [7.008, 1.018, 3.744], [0.801, 1.244, 8.72], [3.816, 4.157, 2.893], [8.452, 8.061, 10.127], [8.437, 3.254, 8.368], [7.24, 6.538, 8.561], [0.55, 9.216, 0.805], [9.693, 0.033, 4.318], [10.177, 6.652, 1.919], [1.7, 6.673, 0.476], [0.43, 5.296, 8.951], [1.165, 0.874, 5.812], [10.118, 4.512, 6.524], [4.84, 8.996, 3.732], [2.411, 9.004, 8.865], [8.801, 5.825, 4.156]], "Zr": [[5.603, 4.937, 5.073], [2.099, 5.104, 7.744], [8.077, 0.084, 5.392], [8.94, 5.245, 8.285], [6.675, 7.069, 0.101], [6.859, 2.692, 7.123], [10.347, 6.373, 5.479], [2.868, 7.283, 5.312], [1.477, 10.081, 7.52], [0.207, 5.221, 0.546], [9.179, 9.667, 0.765], [2.107, 1.996, 10.09], [0.064, 2.477, 2.36]]}}, "run_times": ["melt and quench on the learned potential PET-MAD-S 1.6 (with VASP's single points, to correct its pressure), 6 runs (96 to 102 atoms): 10,395 to 15,599 s each on 4 vCPUs (AMD EPYC).", "r²SCAN+rVV10 relaxation in VASP, 6 runs (96 to 102 atoms): 189 to 1,071 s each on 16 vCPUs (AMD EPYC, Intel Xeon).", "r²SCAN response to a field in VASP, 4 runs (96 to 101 atoms): 1,032 to 1,903 s each on 16 vCPUs (AMD EPYC, Intel Xeon).", "r²SCAN+rVV10 force constants in VASP, 4 runs (96 to 101 atoms): 562 to 806 s each on 16 vCPUs (AMD EPYC, Intel Xeon).", "r²SCAN+rVV10 elastic constants in VASP, 5 runs (96 to 102 atoms): 687 to 1,402 s each on 16 vCPUs (AMD EPYC, Intel Xeon).", "HSE06 levels in VASP, 4 runs (96 to 101 atoms): 152 to 308 s each on 16 vCPUs (AMD EPYC, Intel Xeon).", "r²SCAN optical spectrum in VASP, 4 runs (96 to 101 atoms): 414 to 684 s each on 16 vCPUs (AMD EPYC, Intel Xeon).", "r²SCAN+rVV10 elastic constants in VASP, with no result: 1,308 s on 16 vCPUs (AMD EPYC)."]}